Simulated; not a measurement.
{"formula": "Ba2PdAl", "space_group": "R3m", "property": "one free layer's structure and bands, and the energy to peel it off the crystal", "method": {"name": "r²SCAN+rVV10", "program": "dft", "known_error": "Layers with moments or a Hubbard U are all but untested against measurement, and in our tests of r²SCAN+rVV10 on others its exfoliation energies lay within the wide scatter of measurements for three crystals and 35% under the one measurement for a fourth, and of gapless layers only graphene has been compared, whose work function it put 0.3 eV too low."}, "notes": ["Energies are for each Å² that the layer has in the crystal.", "The layer's values leave out spin–orbit coupling.", "The free layer keeps the order of spins that it has within the crystal, and no other was tried.", "r²SCAN can give a metal moments that the real one lacks, so the layer's may be false, and so may the bands that it has with them.", "The layer was relaxed with about 14 Å of vacuum between its images, keeping its symmetry, and wasn't tested for distortions or unstable vibrations. Its cell is converged to about 0.3% by its stress, with any steps made between relaxations in fixed cells.", "The space group and the ground state are the bulk crystal's, as are the sizes of the errors in the later notes, though their warnings about the method hold for the layer too.", "The remaining notes are on the crystal's structure and ground state.", "r²SCAN+rVV10 can give a metal moments that are too large, or that the real one lacks, and can choose the wrong order."], "caution": "Some of these results are doubtful; see the notes after them.", "structure": {"free_layer": {"layer_group_in_its_standard_setting": "p-6m2", "cell": {"a": 4.569, "b": 4.569, "gamma": 120.0}, "columns": ["element", "x", "y", "height_Å"], "atoms": [["Ba", 0.0, 0.0, -2.118], ["Ba", 0.0, 0.0, 2.118], ["Pd", 0.3333, 0.6667, 0.0], ["Al", 0.6667, 0.3333, 0.0]], "relaxed_in": "r²SCAN+rVV10"}, "bulk_crystal": {"cell": {"a": 4.472, "c": 26.468}, "sites": [["Ba", "3a", 0, 0, 0], ["Ba", "3a", 0, 0, 0.1713], ["Pd", "3a", 0, 0, 0.4189], ["Al", "3a", 0, 0, 0.7524]], "relaxed_in": "r²SCAN+rVV10", "starting_structure": "a calculated one from the Alexandria database"}}, "values": {"exfoliation_energy_meV_per_Å2": 33.7, "exfoliation_energy_meV_per_atom": 146, "layer_band_gap_eV": 0.0, "layer_states_at_fermi_level_per_eV_per_atom": 0.81, "layer_work_function_eV": 2.59, "layer_magnetic_order": "ferromagnetic", "layer_net_moment_μB_per_formula_unit": 0.21, "layer_thickness_between_outermost_nuclei_Å": 4.24, "layer_strain_when_freed_percent": 2.2, "layer_spacing_in_the_crystal_Å": 8.82, "shortest_contact_between_layers_Å": 5.01}, "ground_state": {"method": "r²SCAN+rVV10", "program": "dft", "energy_above_hull_meV_per_atom": 38, "magnetic_order": "ferromagnetic", "kind_of_order_is_decided_in_this_method": false}, "notes_on_the_results": {"notes": ["Those differ slightly, which adds to the error of any difference between the runs, and can by itself fail a check.", "The shortest contact between the crystal's layers is Ba–Ba, which may be partly a chemical bond, unlike those in the van der Waals crystals of our tests.", "The remaining notes are on the crystal's structure and ground state.", "The magnetic order is undecided, since no order with opposed spins was tried."]}, "run_times": {"this_property": ["r²SCAN+rVV10 single point, 2 runs (4 atoms, 1,352 k-points, spin-polarised): 41 to 80 s each on 16 vCPUs (AMD EPYC).", "r²SCAN+rVV10 single point, 2 runs (4 atoms, spin-polarised, cell with vacuum): 81 s (144 k-points) and 1.9 min (169 k-points) on 4 vCPUs (AMD EPYC).", "r²SCAN+rVV10 relaxation in a fixed cell, 4 runs (4 atoms, 169 k-points, spin-polarised, cell with vacuum): from 52 s (3 steps) to 74 s (4 steps) on 16 vCPUs (AMD EPYC), summing to 4.0 min.", "r²SCAN+rVV10 single point with band energies (4 atoms, 144 k-points, bands at 90 k-points, spin-polarised, cell with vacuum): 37 s on 16 vCPUs (AMD EPYC).", "Together these used 2.0 vCPU-hours."]}}